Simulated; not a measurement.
{"series": "Responses to fields and strains: HfO2 with n Mg on cation sites and n anion vacancies, in a cell of 32 formula units, as a (111) film at +2% strain", "what_changes": "the number n", "about": "These values are gathered from the members' own records, and the series may have further members that aren't given here. A pair of members is compared in the methods that have both. The methods disagree on it if two put it in opposite orders, each by more than any stated margin, and it's otherwise too close to tell if one is within that margin. Signs are counted likewise. A percentage is null where the mean size is within the margin. Agreement between methods doesn't show that they're right.", "quantities": [{"quantity": "the polar phase's static permittivity normal to the film", "methods_and_checks": ["DFT, for one domain at 0 K, from structures that the learned potential PET-MAD proposed. Each functional has its own relaxations. Against measurements, the static permittivity of stress-free cells in r²SCAN+rVV10 had errors of −31 to +145% (8 values) in HfO2 and its alloys and −11 to +27% (6 values) in ZrO2 and its alloys."], "members": [{"member": "n = 0 (Hf32O64)", "r²SCAN+rVV10": 21.5, "r²SCAN": 22.3, "PBEsol": 22.9, "LDA": 21.6}, {"member": "n = 1 (Hf31MgO63)", "r²SCAN+rVV10": 21.6, "r²SCAN": 22.2, "PBEsol": 23.0, "LDA": 22.2}, {"member": "n = 2 (Hf30Mg2O62)", "r²SCAN+rVV10": 23.8, "r²SCAN": 24.0, "PBEsol": 25.1, "LDA": 24.2}], "agreement": {"margin": 0.2, "all methods": {"on_each_member's_sign": {"agree": 3, "disagree": 0}, "on_each_pair's_order": {"agree": 2, "disagree": 0, "too_close_to_tell": 1}}, "r²SCAN against r²SCAN+rVV10": {"on_each_member's_sign": {"agree": 3, "disagree": 0}, "on_each_pair's_order": {"agree": 2, "disagree": 0, "too_close_to_tell": 1}, "mean_difference": 0.533, "mean_absolute_difference_as_percent_of_the_mean_size": 2.4, "mean_absolute_difference_in_changes_between_members_as_percent_of_their_mean_size": 26.1}, "PBEsol against r²SCAN+rVV10": {"on_each_member's_sign": {"agree": 3, "disagree": 0}, "on_each_pair's_order": {"agree": 2, "disagree": 0, "too_close_to_tell": 1}, "mean_difference": 1.37, "mean_absolute_difference_as_percent_of_the_mean_size": 6.1, "mean_absolute_difference_in_changes_between_members_as_percent_of_their_mean_size": 4.3}, "LDA against r²SCAN+rVV10": {"on_each_member's_sign": {"agree": 3, "disagree": 0}, "on_each_pair's_order": {"agree": 2, "disagree": 0, "too_close_to_tell": 1}, "mean_difference": 0.367, "mean_absolute_difference_as_percent_of_the_mean_size": 1.6, "mean_absolute_difference_in_changes_between_members_as_percent_of_their_mean_size": 21.7}}}, {"quantity": "the polar phase's e33, in C/m²", "methods_and_checks": ["DFT, for one domain at 0 K, from structures that the learned potential PET-MAD proposed. Each functional has its own relaxations. Signs are for an axis along the polarisation, as counted from the fluorite structure. This quantity wasn't checked against measurements in HfO2 or ZrO2."], "members": [{"member": "n = 0 (Hf32O64)", "r²SCAN+rVV10": -1.41, "r²SCAN": -1.45, "PBEsol": -1.36, "LDA": -1.36}, {"member": "n = 1 (Hf31MgO63)", "r²SCAN+rVV10": -1.25, "r²SCAN": -1.37, "PBEsol": -1.2, "LDA": -1.17}, {"member": "n = 2 (Hf30Mg2O62)", "r²SCAN": -0.81, "PBEsol": -0.75, "LDA": -0.74}]}, {"quantity": "the polar phase's d33 with its plane clamped, in pm/V", "methods_and_checks": ["DFT, for one domain at 0 K, from structures that the learned potential PET-MAD proposed. Each functional has its own relaxations. Signs are for an axis along the polarisation, as counted from the fluorite structure. This quantity wasn't checked against measurements in HfO2 or ZrO2."], "members": [{"member": "n = 0 (Hf32O64)", "r²SCAN+rVV10": -1.06, "r²SCAN": -1.33, "PBEsol": -0.92, "LDA": -0.6}, {"member": "n = 1 (Hf31MgO63)", "r²SCAN+rVV10": -0.03, "r²SCAN": -0.76, "PBEsol": 0.06, "LDA": 0.95}, {"member": "n = 2 (Hf30Mg2O62)", "r²SCAN": 4.05, "PBEsol": 4.79, "LDA": 4.52}]}, {"quantity": "the monoclinic phase's static permittivity normal to the film, with its long axis (when stress-free) at about 55° to the film's normal, its twofold axis at about 55° to the film's normal and the normal within its obtuse angle", "methods_and_checks": ["DFT, for one domain at 0 K, from structures that the learned potential PET-MAD proposed. Each functional has its own relaxations. Against measurements, the static permittivity of stress-free cells in r²SCAN+rVV10 had errors of −31 to +145% (8 values) in HfO2 and its alloys and −11 to +27% (6 values) in ZrO2 and its alloys."], "members": [{"member": "n = 0 (Hf32O64)", "r²SCAN+rVV10": 19.2, "r²SCAN": 19.6, "PBEsol": 20.1, "LDA": 19.2}, {"member": "n = 1 (Hf31MgO63)", "r²SCAN+rVV10": 19.2, "r²SCAN": 19.5, "PBEsol": 20.0, "LDA": 19.1}, {"member": "n = 2 (Hf30Mg2O62)", "r²SCAN+rVV10": 17.9, "r²SCAN": 18.3, "PBEsol": 18.8, "LDA": 17.9}], "agreement": {"margin": 0.2, "all methods": {"on_each_member's_sign": {"agree": 3, "disagree": 0}, "on_each_pair's_order": {"agree": 2, "disagree": 0, "too_close_to_tell": 1}}, "r²SCAN against r²SCAN+rVV10": {"on_each_member's_sign": {"agree": 3, "disagree": 0}, "on_each_pair's_order": {"agree": 2, "disagree": 0, "too_close_to_tell": 1}, "mean_difference": 0.367, "mean_absolute_difference_as_percent_of_the_mean_size": 2.0, "mean_absolute_difference_in_changes_between_members_as_percent_of_their_mean_size": 7.7}, "PBEsol against r²SCAN+rVV10": {"on_each_member's_sign": {"agree": 3, "disagree": 0}, "on_each_pair's_order": {"agree": 2, "disagree": 0, "too_close_to_tell": 1}, "mean_difference": 0.867, "mean_absolute_difference_as_percent_of_the_mean_size": 4.6, "mean_absolute_difference_in_changes_between_members_as_percent_of_their_mean_size": 7.7}, "LDA against r²SCAN+rVV10": {"on_each_member's_sign": {"agree": 3, "disagree": 0}, "on_each_pair's_order": {"agree": 2, "disagree": 0, "too_close_to_tell": 1}, "mean_difference": -0.0333, "mean_absolute_difference_as_percent_of_the_mean_size": 0.2, "mean_absolute_difference_in_changes_between_members_as_percent_of_their_mean_size": 7.7}}}, {"quantity": "the tetragonal phase's static permittivity normal to the film, with its fourfold axis at about 55° to the film's normal", "methods_and_checks": ["DFT, for one domain at 0 K, from structures that the learned potential PET-MAD proposed. Each functional has its own relaxations. Against measurements, the static permittivity of stress-free cells in r²SCAN+rVV10 had errors of −31 to +145% (8 values) in HfO2 and its alloys and −11 to +27% (6 values) in ZrO2 and its alloys."], "members": [{"member": "n = 1 (Hf31MgO63)", "note": "In every method the tetragonal cell has distorted with the cell's own period, and only 33 to 37% of the Hf and Zr that could have eight bonds keep them. That can halve its permittivity. The tetragonal phase's ions don't respond linearly to fields of ±1 MV/cm in r²SCAN+rVV10, so its linear values may hold only for much smaller ones.", "r²SCAN+rVV10": 28.4, "PBEsol": 29.3, "LDA": 26.6}, {"member": "n = 2 (Hf30Mg2O62)", "note": "In every method the tetragonal cell has distorted with the cell's own period, and only 31 to 40% of the Hf and Zr that could have eight bonds keep them. That can halve its permittivity.", "r²SCAN+rVV10": 22.7, "r²SCAN": 24.3, "PBEsol": 24.3, "LDA": 22.4}], "agreement": {"margin": 0.3, "all methods": {"on_each_member's_sign": {"agree": 2, "disagree": 0}, "on_each_pair's_order": {"agree": 1, "disagree": 0}}, "PBEsol against r²SCAN+rVV10": {"on_each_member's_sign": {"agree": 2, "disagree": 0}, "on_each_pair's_order": {"agree": 1, "disagree": 0}, "mean_difference": 1.25, "mean_absolute_difference_as_percent_of_the_mean_size": 4.9, "mean_absolute_difference_in_changes_between_members_as_percent_of_their_mean_size": 12.3}, "LDA against r²SCAN+rVV10": {"on_each_member's_sign": {"agree": 2, "disagree": 0}, "on_each_pair's_order": {"agree": 1, "disagree": 0}, "mean_difference": -1.05, "mean_absolute_difference_as_percent_of_the_mean_size": 4.1, "mean_absolute_difference_in_changes_between_members_as_percent_of_their_mean_size": 26.3}}}]}